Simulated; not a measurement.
{"formula": "La3CoGa3Si2", "space_group": "P-62m", "property": "relaxed structure and formation energy", "method": {"name": "r²SCAN", "program": "dft", "known_error": "On magnetic metals in our tests, it missed measured formation enthalpies by 0.08 eV per atom and volumes by 2% on average. Its competing phases and elements may have used any of our builds. Put on one zero, their energies agreed within 0.13 meV per atom in nine of ten, but about one magnetic run in fifty ended in another state."}, "notes": ["A learned potential took the relaxation's first steps, and DFT finished it. No distortion of lower symmetry was looked for, except any that an order of spins or orbitals brings, so the crystal may be unstable against one.", "The hull is built from a list of measured and predicted phases of these elements, in the same method. Most of those were relaxed by a learned potential and then loosely by DFT, which in a few left the potential's cell as it was.", "In our tests the cohesive energies of 22 transition metals missed by 0.4 eV per atom on average, and a compound carries its elements' errors in proportion.", "The states at the Fermi level are averaged over about 0.1 eV.", "Our list of phases has no other structure of this formula, so none was compared.", "r²SCAN puts the magnetic metals Cr, Fe and Co too low in energy beside many of their compounds, so one that has been made can seem unstable, most of all where that element is among its competing phases. In our tests, the formation energies of CoSb, Co₂P, Zr₂Co, HfCo₂, FeGe, FeSi and Cr₃Si lay about 0.1 to 0.2 eV per atom above measured ones, but those of Pt's alloys with Cr or Fe (CrPt₃, FePt, FePt₃ and Fe₃Pt) lay about as far below.", "r²SCAN can give a metal moments that are too large, or that the real one lacks, and can choose the wrong order."], "values": {"formation_energy_eV_per_atom": -0.589, "energy_above_hull_meV_per_atom": 182, "cohesive_energy_eV_per_atom": 4.41, "band_gap_eV": 0.0, "states_at_fermi_level_per_eV_per_atom": 0.28, "unenhanced_sommerfeld_coefficient_mJ_per_K2_per_mol_of_atoms": 0.67, "density_g_per_cm3": 6.32, "volume_Å3_per_atom": 21.63, "magnetic_order": "antiferromagnetic", "kind_of_order_is_decided_in_this_method": true, "net_moment_μB_per_formula_unit": 0.0, "dimensions_of_bonding": 3, "is_polar": false, "nearest_neighbours_Å": {"Co–Ga": 2.7, "Ga–Si": 2.87, "La–Co": 2.87}, "neighbours": {"La": "1 Co at 2.87 Å, 4 Si at 3.09 Å, 6 Ga (4 at 3.30 and 2 at 3.47 Å) and 4 La at 3.82 Å", "Co": "6 Ga at 2.70 Å and 3 La at 2.87 Å", "Ga": "2 Co at 2.70 Å, 2 Ga at 2.80 Å, 2 Si at 2.87 Å and 6 La (4 at 3.30 and 2 at 3.47 Å)", "Si": "3 Ga at 2.87 Å and 6 La at 3.09 Å"}, "lowest_mixture_of_other_formulas": [{"formula": "LaGa2", "space_group": "P6/mmm", "share_of_atoms": 0.5, "formation_energy_eV_per_atom": -0.819, "structure_is_from": "the Materials Project"}, {"formula": "LaCo2Si2", "space_group": "I4/mmm", "share_of_atoms": 0.278, "formation_energy_eV_per_atom": -0.653, "structure_is_from": "the Materials Project"}, {"formula": "LaSi", "space_group": "Cmcm", "share_of_atoms": 0.222, "formation_energy_eV_per_atom": -0.809, "structure_is_from": "the Materials Project"}], "energy_above_that_mixture_meV_per_atom": 182}, "structure": {"cell": {"a": 7.201, "c": 4.334}, "sites": [["La", "3f", 0.3987, 0, 0], ["Co", "1a", 0, 0, 0], ["Ga", "3g", 0.7753, 0, 0.5], ["Si", "2d", "1/3", "2/3", 0.5]], "relaxed_in": "r²SCAN", "before_relaxation": {"source": "a guess, made by putting other elements into a known structure and scaling its cell", "space_group": "P-62m", "cell": {"a": 7.19, "c": 4.256}, "sites": [["La", "3f", 0.3993, 0, 0], ["Co", "1a", 0, 0, 0], ["Ga", "3g", 0.7654, 0, 0.5], ["Si", "2d", "1/3", "2/3", 0.5]]}}, "notes_on_the_results": {"notes": ["The formation energy is relative to double hcp La, ferromagnetic fcc Co (lower in r²SCAN than its usual form), α-Ga and diamond Si.", "Its electrons could fill whole bands, but these overlap the next by at least 1.00 eV."]}, "run_times": {"relaxation_and_ground_state": ["The learned potential PET-OMat, first guess at the structure, which DFT may not use (9 atoms): 7 s on 4 vCPUs (AMD EPYC).", "r²SCAN single point, 6 runs: from 10 s (9 atoms, 200 k-points, light settings) to 48 s (9 atoms, 588 k-points, spin-polarised) on 4 vCPUs (AMD EPYC), summing to 2.5 min.", "r²SCAN single point, 3 runs (18 atoms, spin-polarised): from 19 s (144 k-points, light settings) to 23 s (294 k-points) on 16 vCPUs (AMD EPYC), summing to 63 s.", "r²SCAN relaxation, 2 runs (spin-polarised): 13 s (9 atoms, 243 k-points, 6 steps) and 27 s (18 atoms, 135 k-points, 5 steps) on 16 vCPUs (AMD EPYC).", "r²SCAN single point with band energies (18 atoms, 294 k-points, bands at 72 k-points, spin-polarised): 54 s on 16 vCPUs (AMD EPYC).", "Together these used 52 vCPU-minutes."]}}